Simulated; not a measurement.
{"material": "amorphous Ge₄₂As₂₄Se₃₄", "nominal_atomic_percent": {"As": 24.0, "Ge": 42.0, "Se": 34.0}, "how_its_cells_were_made": "A learned potential (a NEP) cooled 6 melts of about 100 atoms (starting temperature 1200 K) at 0.7 K/ps, under 0.3 GPa, and another, PET-MAD, annealed them. VASP, in r²SCAN+rVV10 without spin, then relaxed each glass's atoms and volume at 0 K. The melts were cooled under a load, which was chosen to bring six trial glasses near their measured densities. So fast a quench leaves more disorder than a real glass has, and the composition may really crystallise or unmix.", "cell": "Number 1 of 6. One cell's values scatter about the glass's.", "atoms_in_the_cell": {"As": 24, "Ge": 42, "Se": 34}, "structure": {"method": "A learned potential's quench, last relaxed in r²SCAN+rVV10 by our DFT code.", "cubic_cell_side_angstrom": 13.724, "positions_angstrom": {"As": [[6.32, 9.74, 10.07], [11.96, 2.13, 5.51], [13.51, 0.61, 11.23], [8.0, 11.96, 8.11], [10.49, 10.64, 5.91], [9.8, 10.36, 8.28], [10.84, 13.72, 6.12], [1.81, 2.08, 11.39], [11.52, 11.64, 9.59], [7.68, 5.03, 5.18], [1.59, 7.02, 12.83], [4.52, 9.73, 13.6], [0.84, 13.55, 7.82], [2.25, 13.45, 5.83], [10.27, 13.56, 13.36], [10.58, 8.2, 5.55], [3.06, 12.57, 11.21], [5.56, 4.81, 6.48], [9.53, 1.99, 2.85], [7.36, 2.29, 7.37], [7.13, 8.18, 6.59], [9.14, 3.94, 6.84], [8.77, 5.31, 8.87], [0.05, 0.95, 4.27]], "Ge": [[5.44, 6.14, 1.39], [0.56, 8.99, 11.62], [7.58, 3.31, 9.69], [3.1, 6.83, 10.82], [6.68, 6.32, 8.12], [6.95, 12.23, 2.23], [13.6, 2.12, 7.43], [9.94, 11.79, 11.53], [6.38, 7.95, 0.0], [7.62, 11.82, 10.52], [0.73, 4.08, 10.48], [8.3, 0.61, 1.13], [12.02, 9.45, 10.67], [4.92, 13.47, 12.53], [4.58, 7.56, 3.3], [9.28, 7.3, 2.67], [1.18, 3.14, 4.15], [5.78, 1.14, 4.55], [6.01, 10.25, 7.64], [8.96, 0.49, 7.65], [4.23, 10.3, 11.19], [5.1, 7.09, 5.65], [2.12, 10.43, 3.08], [11.51, 4.9, 4.97], [7.42, 2.93, 3.81], [12.99, 11.26, 6.12], [1.09, 12.78, 12.75], [8.87, 1.92, 11.36], [7.13, 4.33, 1.8], [3.39, 10.12, 5.25], [0.88, 6.7, 4.78], [3.68, 1.82, 6.08], [5.57, 6.24, 10.39], [4.66, 1.55, 0.56], [13.07, 0.41, 1.93], [2.53, 0.76, 9.42], [2.6, 3.16, 0.85], [11.77, 12.04, 1.11], [9.49, 13.62, 4.1], [12.1, 7.78, 7.42], [12.55, 8.14, 3.99], [11.81, 1.71, 12.73]], "Se": [[12.61, 2.57, 1.04], [7.33, 12.99, 4.92], [12.54, 3.18, 9.33], [9.24, 5.22, 1.25], [13.37, 10.45, 3.72], [6.4, 0.15, 10.7], [10.5, 9.67, 12.52], [0.02, 5.26, 12.47], [4.06, 11.89, 6.75], [11.6, 7.69, 1.86], [6.94, 2.5, 0.07], [10.02, 11.67, 2.82], [10.26, 0.82, 9.58], [6.14, 11.54, 13.43], [0.8, 10.51, 13.44], [11.37, 7.39, 9.66], [4.86, 0.02, 2.43], [10.68, 3.58, 11.9], [0.09, 9.42, 7.53], [7.37, 6.94, 11.82], [2.05, 5.52, 9.13], [5.43, 3.87, 10.61], [3.83, 5.15, 13.68], [1.65, 13.65, 1.18], [3.2, 8.1, 6.65], [13.5, 4.87, 3.28], [2.28, 7.92, 2.66], [2.5, 9.11, 9.96], [1.69, 3.48, 6.51], [8.04, 9.05, 1.21], [4.46, 1.47, 8.34], [13.0, 5.64, 6.83], [5.37, 9.79, 3.74], [3.33, 3.49, 3.25]]}}, "density": {"method": "The volume that VASP's r²SCAN+rVV10 gave after the learned potential's quench.", "known_error": "It was about 4% under the measured density in 32 chalcogenide glasses and films.", "g_per_cm3": 4.84}, "thermal_conductivity": {"method": "Calculated by the harmonic theory of Allen and Feldman, in r²SCAN+rVV10 without spin, by our plane-wave PAW DFT code. That relaxed the cell's atoms again at its volume, to 0.003 eV/Å, and found its force constants by perturbation theory, at 300 eV and Γ. They were interpolated to 4×4×4 wavevectors. The long-ranged forces of the Born charges are left out in this cell, where the filled and empty levels at that k-point, which may be a defect's, lie within 0.5 eV, and the levels there are smeared by 0.05 eV. A mode's diffusivity sums its couplings to the others by the heat flux, and we gave that sum's delta function a Gaussian's standard deviation of 0.46 meV, which is four spacings of the lower half of the modes. The modes have Bose–Einstein statistics, and the structure is frozen at every temperature. Anharmonicity, the long free paths of sound waves, any electrons' heat and a film's interfaces are left out.", "known_error": "It usually reads low, and it failed its check on changes. For about 35 chalcogenide glasses and films at room temperature, it gave a median of about 0.75 of the measured value, and 0.6 to 1.15 for eight in ten. Most bulk selenides read about 0.7, as did Ge₂Sb₂Te₅, the best-measured film, while one laboratory's films and two Te-rich glasses mostly read high. It followed the changes among bulk Ge–Ga–Se glasses, but among like tellurides it did worse than assuming none. Other temperatures are unchecked, and many such glasses soften or crystallise below 600 K.", "at_300_k_w_per_m_k": 0.202, "along_x_y_and_z_at_300_k_w_per_m_k": [0.194, 0.213, 0.199], "by_temperature_w_per_m_k": {"100 K": 0.178, "150 K": 0.192, "200 K": 0.197, "250 K": 0.2, "300 K": 0.202, "400 K": 0.204, "500 K": 0.205, "600 K": 0.205}}, "run_times": ["r²SCAN+rVV10 relaxation, perturbation theory and Allen–Feldman sums in our DFT code (100 atoms): 790 s on 16 vCPUs (AMD EPYC)."]}